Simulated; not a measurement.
{"title": "CH₃F breaking the Si–O back bond of (*O)₂SiF₂, on α-cristobalite SiO₂(101) with 4.9 single silanols per nm² (after 1 HF)", "sort": "cleavage of a back bond", "process": "chemical etching, by neutral molecules or atoms in a vacuum, with no ions, light or solvent", "equation": "(*O)₂SiF₂ + CH₃F(g) → (*O)SiF₃ + *OCH₃", "notation": "A star marks an atom that is bound to the rest of the solid, a dot a dangling bond, and (g) one molecule or atom in the gas.", "surface": "α-cristobalite SiO₂(101) with 4.9 single silanols per nm². On the reacting Si atom, F took the place of OH. The surface had already been through (*O)₃SiF + HF(g) → (*O)₂SiF₂ + *OH. Each earlier step gave the lowest such product that a search found, whatever its barrier.", "molecules": ["CH₃F, fluoromethane"], "series": [{"series": "A molecule breaks one of a surface atom's bonds (the proton's relay: none; the surface: α-cristobalite SiO₂(101) with 4.9 single silanols per nm²; the site: 1; the bond: to *O (a back bond); the atom's end groups: F₂; the atom's bonds to the solid: 2; the earlier steps: 1 × HF)", "what_changes": "the etchant", "here": "CH₃F"}, {"series": "A molecule breaks one of a surface atom's bonds (the etchant: CH₃F; the proton's relay: none; the atom's end groups: F₂; the atom's bonds to the solid: 2; the earlier steps: 1 × HF; the kind of bond: one to the solid)", "what_changes": "the surface and its site", "here": "α-cristobalite SiO₂(101) with 4.9 single silanols per nm²; site 1; (*O)₂SiF₂; bond to *O (a back bond)"}, {"series": "A molecule breaks one of a surface atom's bonds (the etchant: CH₃F; the proton's relay: none; the surface: α-cristobalite SiO₂(101) with 4.9 single silanols per nm²; the site: 1; the atom's end groups at first: F; the kind of bond: one to the solid; the earlier steps' gas: HF)", "what_changes": "the number of earlier steps on that atom", "here": "1, (*O)₂SiF₂, bond to *O (a back bond)"}], "method": {"slab": "The slab was cut from the bulk crystal, with two sheets of tetrahedra. Its lowest layers are held at the bulk's places, and their cut bonds are capped with H. Its top was annealed with the learned potential PET-MAD-S 1.6, and r²SCAN+rVV10 then chose among several forms. For this record DFT relaxed all but the 40 held atoms of the slab's 113 (Si₃₂H₁₆O₆₃F₂), in a periodic cell of 12.86 by 12.86 Å at 99° (1.63 nm²) that is 25 Å high. The cell's sides and the held atoms' places were set beforehand, with our DFT code, another plane-wave PAW code.", "dft": "Plane-wave PAW DFT in VASP 6.6.1, with a cutoff of 500 eV, the Γ point alone, Gaussian smearing of 0.01 eV and a dipole correction. Each gas is one molecule in a box, at the same cutoff. The PAW datasets are VASP's C_GW_new, F_GW_new, H_GW, O_GW_new and Si, whose projectors are applied in real space on slabs. Structures were converged on r²SCAN+rVV10's own forces, to 0.03 eV/Å unless a doubt says otherwise, by our optimiser, in which a learned potential only chooses the next point. Each energy is then a single point from a fresh start, with its total moment held at a whole number. Where a closed shell on a slab had orbitals that polarise easily, or a narrow gap, a start with opposed moments was tried too, and a triplet if that won, if the gap was narrow or, in r²SCAN+rVV10, if one atom had filled and empty levels close together. A molecule with a small gap was tried at other total moments. Other methods began from r²SCAN+rVV10's moments, and on a slab kept an open shell's total. The lowest state is given, and that search can miss a lower one. The values in HSE06-D3(BJ), rev-vdW-DF2 and RPBE are such single points on r²SCAN+rVV10's structures, and not those methods' own minima or saddles. RPBE has no dispersion term, so can put a state that dispersion binds, as it does a large adsorbed molecule, far too high. Short launches in RPBE start each run, seed its spins, and print the charges of r²SCAN+rVV10's orbitals, which they then hold still. Their energies and forces, of which VASP can warn, aren't used. HSE06's exact exchange is on VASP's coarser grid (PRECFOCK = Fast), which by an estimate puts about 1% of such cases off by 0.02 to 0.05 eV, or over 10% of a small value.", "search": "Paths were searched with the potential PET-MAD (PET-MAD-S 1.6, learned from r²SCAN without spin), with D3(BJ) added. From 2 choices of reacting atoms it relaxed 179 poses with the bonds half made, tried to climb from 34 of them to saddles, and drove the bonds from 16 other starts, and found 24 paths, repeats included. 4 of the lowest paths were then tried in DFT. The record gives one that runs downhill from the gas if there is one, and otherwise the lowest, preferring those without side reactions. Each saddle has a negative curvature in DFT, and was followed down on both sides. A lower path, or another reaction altogether, may exist. Any barrier between the gas and the path's start wasn't searched for in DFT. Beside those counts, a second search from 40 new starts, with another learned potential, offered DFT no further path. The lowest product was also sought by a second search, from new starts.", "clusters": "A value “on a cluster” is the slab's in HSE06-D3(BJ), plus the named method's less HSE06-D3(BJ)'s on CH7F3O2Si2, which is cut from each structure around the reacting atoms, with H on its 4 cut bonds. A gas is its own cluster. Those runs are PySCF's, all-electron and scalar-relativistic (X2C), with density fitting and no counterpoise correction. The functionals are in x2c-TZVPPall with added diffuse functions, and the VV10 and rVV10 terms are evaluated on densities that were converged without them. CCSD(T) is on restricted Hartree–Fock orbitals in x2c-TZVPPall, with a frozen core, and without the empty natural orbitals that MP2 and HSE06 hardly fill. MP2 adds those orbitals and the step to x2c-QZVPPall with diffuse functions, without extrapolating. Whatever the cluster leaves out, such as most of a molecule's binding by dispersion, stays the hybrid's. As a test of the cut, the change from r²SCAN+rVV10 to HSE06-D3(BJ) in the barrier differs by 0.06 eV between cluster and slab, or 2% of that value. In six steps of deposition, ωB97M-V's values on a cluster lay a mean 0.07 eV (6%) from its values on the whole slab in our DFT code, mostly binding more, and 0.19 eV (25%) for one adsorption.", "zero_point_terms": "They are harmonic, from the vibrations of 11 atoms at and around the reacting bonds, with all the others held. DFT's are from central differences of 0.03 Å, which soften the turning of an X–H, so that a free H₂'s or HF's reads up to about 200i cm⁻¹. "}, "known_errors": ["Where 17 saddles from the same search were set against experiments, mostly for small molecules on silicon and metals, r²SCAN+rVV10's energy from the gas was off by 0.38 eV on average (70% of their mean size), and too low in 16. Against seven measured activation energies of eliminations from silanes, halodisilanes and germanes in the gas, r²SCAN+rVV10 with zero-point terms was off by 0.18 eV on average (8%), and missed our mark on the changes between like reactions (0.28 eV off, or about 100% of their mean size). On those molecules ωB97M-V (7%) and CCSD(T) (5%) met our marks. The highest step of one atom's removal didn't predict the measured activation energies of eight whole etches of Si and SiO₂, and missed our mark. Three of those, all by halogens or their atoms, had a stage for which no path to a stable product was found, and the other five were off by 0.8 eV on average (about 80%). These checks, and any counts of repeated searches, are from calculations in our DFT code, another code. The quickest 26 of 28 steps that were searched afresh in both codes had the same sort of outcome, though in one a search found only a part of the path. Their r²SCAN+rVV10 barriers and other energies differed by a mean 0.018 eV (under 2%), and by at most 0.05 eV but for two reaction energies (0.13 and 0.28 eV), whose searches probably found different products. The other 2 weren't compared.", "In a random 44 steps with a whole barrier, a harder search from another seed moved that by a mean 0.04 eV (3%), and lowered no highest saddle by over 0.05 eV, but in two it found only a barrier 0.3 or 0.5 eV (5 or 48%) higher. Of eight with a partial or stray path, it lowered one by 1.05 eV (75% of those barriers' mean). Of 11 with no barrier, it gave a saddle in one. ", "Energies are electronic ones, extrapolated to no smearing, with no zero-point, thermal or entropy terms and no spin–orbit coupling. They hold for this slab and coverage, and the slab's size wasn't varied for this case.", "A surface that earlier steps prepared may not be in its lowest form. "], "reacting_bonds": {"mechanism_searched": "The reacting Si atom gains F, and the O atom from which it parts gains CH₃.", "site_and_mechanism": "directly", "bonds_to_form": ["Si81–F118", "O85–C114"], "bonds_to_break": ["F118–C114", "Si81–O85"]}, "outcome": "One saddle was found on the path.", "values": [{"quantity": "barrier", "definition": "The energy of the saddle less that of the adsorbed complex. The path itself starts 0.21 eV above the latter, and no barrier between those two was calculated.", "eV": {"r²SCAN+rVV10": 2.54, "CCSD(T) on a cluster": 2.88, "HSE06-D3(BJ)": 2.82, "rev-vdW-DF2": 2.47, "RPBE": 2.82, "ωB97M-V on a cluster": 2.72}, "agreement": "The slab's 3 methods with dispersion span 0.35 eV, or 14% of r²SCAN+rVV10's value.", "zero_point_term_to_add_eV": {"r²SCAN+rVV10": -0.06}}, {"quantity": "saddle's energy from the gas", "definition": "The energy of the saddle less that of the reactants apart. It's negative where the saddle lies below the gas's level.", "eV": {"r²SCAN+rVV10": 2.07, "CCSD(T) on a cluster": 2.46, "HSE06-D3(BJ)": 2.41, "rev-vdW-DF2": 2.04, "RPBE": 2.77, "ωB97M-V on a cluster": 2.3}, "agreement": "The slab's 3 methods with dispersion agree on the sign, and span 0.37 eV, or 18% of r²SCAN+rVV10's value. RPBE, without dispersion, has the same sign as r²SCAN+rVV10.", "zero_point_term_to_add_eV": {"r²SCAN+rVV10": -0.02}}, {"quantity": "reverse barrier", "definition": "The energy of the saddle less that of the path's end.", "eV": {"r²SCAN+rVV10": 2.41, "CCSD(T) on a cluster": 2.72, "HSE06-D3(BJ)": 2.61, "rev-vdW-DF2": 2.28, "RPBE": 2.37, "ωB97M-V on a cluster": 2.55}, "agreement": "The slab's 3 methods with dispersion span 0.33 eV, or 14% of r²SCAN+rVV10's value.", "zero_point_term_to_add_eV": {"r²SCAN+rVV10": -0.1}}, {"quantity": "adsorption energy", "definition": "The energy of the adsorbed complex less that of the reactants apart. It's negative where the gas binds, before it reacts. Only places near the reacting sites were searched.", "eV": {"r²SCAN+rVV10": -0.47, "CCSD(T) on a cluster": -0.42, "HSE06-D3(BJ)": -0.42, "rev-vdW-DF2": -0.43, "RPBE": -0.05, "ωB97M-V on a cluster": -0.42}, "agreement": "The slab's 3 methods with dispersion agree on the sign, and span 0.05 eV, or 11% of r²SCAN+rVV10's value. RPBE, without dispersion, has the same sign as r²SCAN+rVV10.", "zero_point_term_to_add_eV": {"r²SCAN+rVV10": 0.04}}, {"quantity": "reaction energy", "definition": "The energy of the path's end less that of the reactants apart. It's negative where the step releases energy. The product is the minimum in which this path ends, and may not be the lowest.", "eV": {"r²SCAN+rVV10": -0.34, "CCSD(T) on a cluster": -0.26, "HSE06-D3(BJ)": -0.2, "rev-vdW-DF2": -0.25, "RPBE": 0.4, "ωB97M-V on a cluster": -0.24}, "agreement": "The slab's 3 methods with dispersion agree on the sign, and span 0.14 eV, or 41% of r²SCAN+rVV10's value. RPBE, without dispersion, has the opposite sign to r²SCAN+rVV10.", "zero_point_term_to_add_eV": {"r²SCAN+rVV10": 0.08}}], "rate_constants": {"about": "log₁₀ of rates in s⁻¹ over one saddle at one site, by harmonic transition-state theory. Each takes its method's energies, and r²SCAN+rVV10's quantum vibrations of the atoms that the zero-point terms cover, with those under 50 cm⁻¹ raised to that. The spread is that of the methods with dispersion. It isn't the whole error, since tunnelling, other paths, anharmonic motion and the other atoms' entropy are left out. None is given where a barrier is too low for the theory, or from a molecule that the method binds by under 3kT. They haven't been checked against measurements, and aren't rates of growth or etching.", "tables": [{"of": "From the gas over the saddle. It's for a free site and an ideal gas at 1 Torr, and holds while adsorbed molecules mostly desorb again. None is given where they would mostly fill the site.", "rates": [{"celsius": 25, "log10_per_second": {"r²SCAN+rVV10": -33.4, "CCSD(T) on a cluster": -39.8, "HSE06-D3(BJ)": -39.0, "rev-vdW-DF2": -32.7, "RPBE": -45.1, "ωB97M-V on a cluster": -37.3}, "spread_in_decades": 7.1}, {"celsius": 250, "log10_per_second": {"r²SCAN+rVV10": -18.3, "CCSD(T) on a cluster": -21.9, "HSE06-D3(BJ)": -21.4, "rev-vdW-DF2": -17.9, "RPBE": -25.0, "ωB97M-V on a cluster": -20.5}, "spread_in_decades": 4.0}, {"celsius": 600, "log10_per_second": {"r²SCAN+rVV10": -10.0, "CCSD(T) on a cluster": -12.2, "HSE06-D3(BJ)": -11.9, "rev-vdW-DF2": -9.7, "RPBE": -14.0, "ωB97M-V on a cluster": -11.3}, "spread_in_decades": 2.5}]}, {"of": "From the adsorbed complex over the saddle. The molecule can desorb instead, so this doesn't rank gases by how readily they react.", "rates": [{"celsius": 25, "log10_per_second": {"r²SCAN+rVV10": -30.6, "CCSD(T) on a cluster": -36.3, "HSE06-D3(BJ)": -35.4, "rev-vdW-DF2": -29.3, "RPBE": null, "ωB97M-V on a cluster": -33.7}, "spread_in_decades": 7.0}, {"celsius": 250, "log10_per_second": {"r²SCAN+rVV10": -12.6, "CCSD(T) on a cluster": -15.8, "HSE06-D3(BJ)": -15.3, "rev-vdW-DF2": -11.9, "RPBE": null, "ωB97M-V on a cluster": -14.4}, "spread_in_decades": 3.9}, {"celsius": 600, "log10_per_second": {"r²SCAN+rVV10": -3.0, "CCSD(T) on a cluster": -4.9, "HSE06-D3(BJ)": -4.6, "rev-vdW-DF2": -2.5, "RPBE": null, "ωB97M-V on a cluster": -4.0}, "spread_in_decades": 2.4}]}, {"of": "Backwards from the path's end over the saddle.", "rates": [{"celsius": 25, "log10_per_second": {"r²SCAN+rVV10": -26.8, "CCSD(T) on a cluster": -31.9, "HSE06-D3(BJ)": -30.0, "rev-vdW-DF2": -24.6, "RPBE": -26.1, "ωB97M-V on a cluster": -29.0}, "spread_in_decades": 7.3}, {"celsius": 250, "log10_per_second": {"r²SCAN+rVV10": -9.8, "CCSD(T) on a cluster": -12.7, "HSE06-D3(BJ)": -11.6, "rev-vdW-DF2": -8.5, "RPBE": -9.4, "ωB97M-V on a cluster": -11.1}, "spread_in_decades": 4.2}, {"celsius": 600, "log10_per_second": {"r²SCAN+rVV10": -0.7, "CCSD(T) on a cluster": -2.4, "HSE06-D3(BJ)": -1.8, "rev-vdW-DF2": 0.1, "RPBE": -0.4, "ωB97M-V on a cluster": -1.4}, "spread_in_decades": 2.5}]}]}, "notes": ["A separate search over sites and conformers found no product of this equation alone that lies more than 0.05 eV below this path's."], "states": {"about": "All of these are r²SCAN+rVV10's, unless a key names another method. An atom's number is its place in the cell, and a bonded neighbour is any atom within about 1.3 times the sum of the covalent radii, which at a saddle can be a mere contact. Energies count from the surface before the step, with any arriving gas far away. An imaginary wavenumber is from DFT's curvature along a direction that the optimiser's model gave, so its size is roughly a lower limit. Stiff vibrations are the harmonic ones above 1300 cm⁻¹, of the atoms around the reacting bonds alone. A slab's gap and edges are those of the whole thin slab at its k-points, surface states and underside included, so they aren't the material's own. Where a molecule has no bound empty level, its LUMO is a state of its box. The dipole is the whole cell's, and is positive where its positive end is on top. Bader's charges are from VASP's smooth valence density, in basins that critic2 found, and in tests lay up to 0.23 e from those of our DFT code (about 6% of Si's, and 10% of H's). ", "in_order": [{"state": "the surface before the step", "is": "a minimum", "lengths_Å": {"Si81–O85": 1.6}, "bonded_neighbours_Å": {"Si81": "F112 1.57, F111 1.58, O85 1.60, O78 1.60", "O85": "Si81 1.60, Si61 1.61"}, "bader_charges_e": {"Si81": 3.28, "O85": -1.62}, "gap_eV": {"r²SCAN+rVV10": 6.62, "HSE06-D3(BJ)": 7.72}, "band_edges_from_the_vacuum_eV": {"r²SCAN+rVV10": {"highest_filled": -8.2, "lowest_empty": -1.59}, "HSE06-D3(BJ)": {"highest_filled": -9.16, "lowest_empty": -1.44}}, "dipole_e_Å": -0.18, "angles_deg": {"Si81–O85–Si61": 159}}, {"state": "the arriving gas", "is": "a molecule of CH₃F", "lengths_Å": {"F118–C114": 1.39}, "stiff_vibrations_per_cm": [1467, 1481, 1483, 3018, 3108, 3110], "bonded_neighbours_Å": {"C114": "H117 1.09, H115 1.09, H116 1.09, F118 1.39", "F118": "C114 1.39"}, "bader_charges_e": {"C114": 0.56, "F118": -0.67}, "homo_lumo_gap_eV": {"r²SCAN+rVV10": 8.3, "HSE06-D3(BJ)": 9.04}}, {"state": "the adsorbed complex", "is": "a minimum off the path, the lowest that was found with the gas whole, which may lie at another site", "energy_eV": -0.47, "lengths_Å": {"F118–C114": 1.42, "F118–H102": 1.72, "F118–O98": 2.68}, "stiff_vibrations_per_cm": [1453, 1470, 1479, 3050, 3155, 3170], "bonded_neighbours_Å": {"O98": "H102 0.97, Si74 1.62", "H102": "O98 0.97", "C114": "H116 1.09, H115 1.09, H117 1.09, F118 1.42", "F118": "C114 1.42"}, "bader_charges_e": {"O98": -1.53, "H102": 0.72, "C114": 0.44, "F118": -0.68, "sum over the atoms from the gas": 0.02}, "gap_eV": {"r²SCAN+rVV10": 6.71, "HSE06-D3(BJ)": 7.84}, "dipole_e_Å": -0.22}, {"state": "the path's start", "is": "a minimum", "energy_eV": -0.26, "lengths_Å": {"Si81–F118": 3.08, "O85–C114": 3.35, "F118–C114": 1.4, "Si81–O85": 1.6}}, {"state": "the saddle", "is": "a saddle", "energy_eV": 2.07, "lengths_Å": {"Si81–F118": 1.66, "O85–C114": 2.25, "F118–C114": 2.09, "Si81–O85": 1.78}, "angles_deg": {"C114–F118–Si81": 108, "O85–Si81–F118": 84, "F118–C114–O85": 64, "Si81–O85–C114": 97}, "imaginary_wavenumber_per_cm": 435, "stiff_vibrations_per_cm": [1397, 1429, 3106, 3295, 3310], "bonded_neighbours_Å": {"Si81": "F111 1.59, F118 1.66, F112 1.70, O78 1.63, O85 1.78", "O85": "Si61 1.62, Si81 1.78", "C114": "H116 1.08, H117 1.08, H115 1.08", "F118": "Si81 1.66"}, "bader_charges_e": {"Si81": 3.29, "O85": -1.5, "C114": 0.02, "F118": -0.77, "sum over the atoms from the gas": -0.1}, "gap_eV": {"r²SCAN+rVV10": 2.66, "HSE06-D3(BJ)": 3.96}, "dipole_e_Å": 0.11}, {"state": "the path's end", "is": "a minimum", "energy_eV": -0.34, "lengths_Å": {"Si81–F118": 1.57, "O85–C114": 1.45, "F118–C114": 3.0, "Si81–O85": 3.0}, "stiff_vibrations_per_cm": [1466, 1483, 1499, 3032, 3113, 3168], "bonded_neighbours_Å": {"Si81": "F118 1.57, F111 1.57, F112 1.59, O78 1.59", "O85": "C114 1.45, Si61 1.64", "C114": "H117 1.09, H116 1.09, H115 1.09, O85 1.45", "F118": "Si81 1.57"}, "bader_charges_e": {"Si81": 3.28, "O85": -1.38, "C114": 0.4, "F118": -0.83, "sum over the atoms from the gas": -0.23}, "gap_eV": {"r²SCAN+rVV10": 6.45, "HSE06-D3(BJ)": 7.46}, "dipole_e_Å": 0.14}]}, "structures": {"about": "Positions in Å of the reacting groups and the atoms that hold them, with the vacuum along +z. The minima and saddles are r²SCAN+rVV10's. The slab is periodic in its plane, so two bonded atoms may be printed a cell apart.", "the path's start": "Si61 7.33 14.18 11.86; O78 3.59 13.35 12.46; Si81 4.80 13.27 13.51; O85 6.22 13.56 12.84; F111 4.48 14.35 14.61; F112 4.79 11.88 14.23; C114 7.92 12.15 15.36; H115 8.94 12.47 15.56; H116 7.81 11.85 14.32; H117 7.62 11.34 16.02; F118 7.07 13.24 15.59", "the saddle": "Si61 7.34 14.15 11.89; O78 3.99 13.49 12.21; Si81 4.72 13.43 13.67; O85 6.34 13.43 12.94; F111 4.98 14.78 14.47; F112 3.24 13.15 14.46; C114 7.37 12.22 14.54; H115 7.41 13.15 15.09; H116 7.97 12.12 13.65; H117 7.08 11.32 15.06; F118 5.28 12.10 14.48", "the path's end": "Si61 7.52 14.03 11.80; O78 3.58 13.27 12.51; Si81 3.97 13.19 14.05; O85 6.71 13.05 12.82; F111 4.97 14.33 14.46; F112 2.74 13.41 15.02; C114 7.39 12.67 14.04; H115 7.52 13.55 14.67; H116 8.35 12.22 13.81; H117 6.77 11.94 14.55; F118 4.55 11.79 14.45"}, "run_times": ["search for the lowest product with the learned potential PET-MAD and D3(BJ), 2 runs (113 to 118 atoms): 400 to 474 s each on 16 vCPUs (AMD EPYC, Intel Xeon).", "relaxations with the learned potential PET-MAD and D3(BJ) (113 atoms): 510 s on 8 vCPUs (AMD EPYC).", "search for the step's paths with the learned potential PET-MAD and D3(BJ) (118 atoms): 3,834 s on 16 vCPUs (Intel Xeon).", "starts for a second search with the learned potential PET-MAD and D3(BJ) (118 atoms): 581 s on 8 vCPUs (AMD EPYC).", "searches for saddles and their ends with a learned potential, and not DFT (118 atoms): 259 s on one shared H100.", "first guesses at the step's saddles with the learned potential PET-MAD and D3(BJ) (118 atoms): 648 s on 16 vCPUs (AMD EPYC).", "relaxations with a learned potential, and not DFT (118 atoms): 37 s on one shared H100.", "checks of the proposed structures with the learned potential PET-MAD and D3(BJ) (118 atoms): 62 s on 8 vCPUs (AMD EPYC).", "single points of a molecule or a capped cluster in HSE06-D3(BJ), ωB97M-V, r²SCAN+rVV10, in a triple-zeta basis, in PySCF, 5 runs (5 to 15 atoms): 17 to 118 s each on 8 vCPUs (AMD EPYC).", "CCSD(T) of a molecule or a capped cluster in a triple-zeta basis, with MP2 in a quadruple-zeta one, in PySCF, 2 runs (5 to 10 atoms): 13 to 84 s each on 8 vCPUs (AMD EPYC).", "CCSD(T) of a molecule or a capped cluster in a triple-zeta basis, with MP2 in a quadruple-zeta one, in PySCF, 3 runs (15 atoms): 310 to 434 s each on 16 vCPUs (AMD EPYC)."]}